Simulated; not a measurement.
{"formula": "La3Ru2Ga7", "space_group": "Cmmm", "property": "orbital make-up of the electronic states", "method": {"name": "r²SCAN, with Löwdin's projections of the states", "program": "our DFT code", "known_error": "In our tests on 61 crystals, our DFT code and VASP agreed within 0.05 eV on a centre and 1 point on a share nine times in ten, but another choice of orbitals often changes a share by 10 to 60% of itself, and typically moves a centre by 0.1 eV, or by 0.3 for an early metal's d and 0.7 for a metal's p."}, "notes": ["Our DFT code projects the states on free atoms' orbitals, made orthogonal by Löwdin's method, and our own script averages over energy, so counts and shares are approximate.", "A shell's centre is the mean energy of the middle 80% of its filled states, over all its element's atoms, and its marks are the means around their 10% and 90% points. Its count includes its share of the bonds, so a formally empty shell has one too.", "Energies are from the Fermi level, and states are counted down to −12 eV, or −17 for La 5d, Ga 4s and Ga 4p. A shell may have gaps between its marks, so its centre is a mean and needn't be a level. Weight in a distant band can pull a mark far out, and the centre too.", "Densities of states are of both spins, and are converged to about 5%, except beside narrow peaks and in dips. Those at the Fermi level are averaged over about 0.1 eV, so beside a steep edge they take in its tail.", "The rest of the states lies in shells that aren't named, such as most elements' outer s, or in no orbital, as between the atoms. Most metals' empty p shells aren't projected on, so their neighbours' counts and shares take in part of that weight.", "The d shell of La is wide enough to take in part of the neighbours' states, so its weight in the filled states and at the Fermi level can be too high.", "The f shell of La is empty in the free atom, so its count is mixed in from other states, and its weight in the filled states and at the Fermi level depends much on the projection."], "structure": {"cell": {"a": 4.696, "b": 23.453, "c": 4.728}, "sites": [["La", "2a", 0, 0, 0], ["La", "4i", 0, 0.1857, 0], ["Ru", "4j", 0, 0.3982, 0.5], ["Ga", "2c", 0.5, 0, 0.5], ["Ga", "4i", 0, 0.4055, 0], ["Ga", "4j", 0, 0.0963, 0.5], ["Ga", "4j", 0, 0.2847, 0.5]], "relaxed_in": "r²SCAN", "starting_structure": "a calculated one from the Alexandria database"}, "values": {"filled_shells": {"La 5d": {"electrons_per_atom": 2.3, "centre_eV": -2.29, "lower_mark_eV": -6.7, "upper_mark_eV": -0.3}, "La 4f": {"electrons_per_atom": 0.1, "centre_eV": -1.63, "lower_mark_eV": -5.1, "upper_mark_eV": -0.2}, "Ru 4d": {"electrons_per_atom": 7.5, "centre_eV": -2.97, "lower_mark_eV": -5.0, "upper_mark_eV": -1.2}, "Ga 4s": {"electrons_per_atom": 1.1, "centre_eV": -6.52, "lower_mark_eV": -8.3, "upper_mark_eV": -4.1}, "Ga 4p": {"electrons_per_atom": 1.8, "centre_eV": -2.75, "lower_mark_eV": -6.3, "upper_mark_eV": -0.7}}, "states_at_the_fermi_level_per_eV_per_atom": 0.51, "mean_states_per_eV_per_atom_in_ranges_from_the_fermi_level": {"−1.5 to 0 eV": 0.5, "−0.3 to 0 eV": 0.41, "0 to 0.3 eV": 0.43, "0 to 1.5 eV": 0.77}, "shares_at_the_fermi_level_percent": {"La 5d": 42, "Ga 4p": 25, "Ru 4d": 24, "La 4f": 4, "Ga 4s": 1, "the rest": 3}, "states_at_the_fermi_level_per_eV_per_atom_of_its_element": {"La 5d": 0.86, "La 4f": 0.09, "Ru 4d": 0.73, "Ga 4s": 0.013, "Ga 4p": 0.21}}, "ground_state": {"method": "r²SCAN", "program": "our DFT code", "energy_above_hull_meV_per_atom": 98, "magnetic_order": "none"}, "notes_on_the_results": {"notes": ["Within 1.5 eV of the Fermi level the density of states, per eV and atom and averaged over about 0.1 eV, is highest (1.36) at the upper end of that range. Within 1.5 eV of the Fermi level it is lowest (0.37) at −0.20 eV."]}, "run_times": {"this_property": ["Our DFT code, r²SCAN single point with density of states (12 atoms, 8×8×8 k-mesh, 14×14×14 k-mesh for the density of states): 57 s on 16 vCPUs (AMD EPYC)."]}}